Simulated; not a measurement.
{"formula": "CaAl4Si2O10(OH)2", "space_group": "Cc", "property": "spontaneous polarisation and its reversal", "method": {"name": "r²SCAN, with a search for a non-polar structure from which the Berry phase could be followed, at 0 K", "program": "The DFT code, with our own scripts for that search", "known_error": "The search can miss a real ferroelectric, as in our tests it did NaNO₂, which reverses by turning its groups."}, "notes": ["The remaining notes are on the crystal's structure and ground state.", "The gap in r²SCAN is typically 20 to 30% too narrow, by our tests."], "structure": {"cell": {"a": 5.101, "b": 8.834, "c": 19.166, "beta": 95.6}, "sites": [["Ca", "4a", -0.0005, 0.0948, 0.0001], ["Al", "4a", 0.0359, 0.429, 0.1081], ["Al", "4a", 0.2504, 0.0828, 0.7502], ["Al", "4a", 0.2488, 0.4157, 0.75], ["Al", "4a", 0.4519, 0.2579, 0.8921], ["H", "4a", 0.1362, 0.1602, 0.1913], ["H", "4a", 0.3612, 0.3422, 0.3091], ["Si", "4a", 0.0452, 0.2415, 0.6049], ["Si", "4a", 0.4641, 0.0725, 0.3953], ["O", "4a", 0.038, 0.4463, 0.1976], ["O", "4a", 0.0453, 0.0668, 0.1982], ["O", "4a", 0.105, 0.245, 0.6897], ["O", "4a", 0.1371, 0.4008, 0.5714], ["O", "4a", 0.2106, 0.107, 0.5704], ["O", "4a", 0.2311, 0.2797, 0.0807], ["O", "4a", 0.2662, 0.3988, 0.9301], ["O", "4a", 0.2883, 0.2144, 0.4195], ["O", "4a", 0.3608, 0.0839, 0.9285], ["O", "4a", 0.3792, 0.2512, 0.8026], ["O", "4a", 0.4518, 0.4356, 0.3021], ["O", "4a", 0.4551, 0.0602, 0.3106]], "relaxed_in": "r²SCAN", "starting_structure": "a calculated one from the Materials Project"}, "values": {"spontaneous_polarisation_μC_per_cm2": null, "switching_barrier_upper_bound_meV_per_atom": null, "polar_well_depth_upper_bound_meV_per_atom": null, "ideal_switching_field_upper_bound_MV_per_cm": null}, "ground_state": {"method": "r²SCAN", "program": "dft", "energy_above_hull_meV_per_atom": 0, "magnetic_order": "none"}, "notes_on_the_results": {"notes": ["No polarisation is given. It would be the change from a non-polar structure that lies halfway between the crystal and a copy with its whole polarisation reversed. No such structure was found in the crystal's own cell that the atoms could reach by moving directly, without colliding. A non-polar structure that leads to no such copy may still lie nearby. Each atom is taken straight to a nearby place of its kind in the reversed copy, so routes on which a group turns far, and most on which layers slide, aren't tried."]}}